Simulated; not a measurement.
{"formula": "YCo12", "space_group": "I4/mmm", "property": "Bader charges", "method": {"name": "r²SCAN, with Bader's analysis of the density", "program": "our DFT code", "known_error": "In our tests on over 100 crystals, our DFT code's and VASP's mean charges of an element differed by 0.01 e in the median, and by about 0.3 e at most, in perchlorates, where our DFT code's match a calculation with all the electrons."}, "notes": ["Sites are numbered by element in the order of the structure's list, and are given only where an element's atoms differ by 0.05 e or more.", "A Bader charge is not an oxidation state: in a salt it's usually smaller, and in an alloy it also counts how the atoms share the space.", "Our own script averages the atoms' charges, and gives any maximum of the density on a bond between two like atoms of a non-metal or metalloid to those atoms.", "Electrons between the atoms, as in an electride, count as an atom's unless the density has a maximum there.", "The remaining notes are on the crystal's structure and ground state.", "r²SCAN puts the magnetic metals Cr, Fe and Co too low in energy beside many of their compounds, so one that has been made can seem unstable, most of all where that element is among its competing phases.", "r²SCAN can give a metal moments that are too large, or that the real one lacks, and can choose the wrong order."], "values": {"mean_charges_e": {"Y": 1.7, "Co": -0.14}, "charges_of_unlike_sites_e": {"Co1": -0.2, "Co2": -0.01, "Co3": -0.22}, "mean_basin_volumes_Å3": {"Y": 13.6, "Co": 12.0}}, "structure": {"cell": {"a": 8.25, "c": 4.615}, "sites": [["Y", "2a", 0, 0, 0], ["Co", "8f", 0.25, 0.25, 0.25], ["Co", "8i", 0.3603, 0, 0], ["Co", "8j", 0.2725, 0.5, 0]], "relaxed_in": "r²SCAN", "starting_structure": "a guess, made by putting other elements into another crystal's structure, and relaxing or resizing it with learned potentials"}, "ground_state": {"method": "r²SCAN", "program": "our DFT code", "energy_above_hull_meV_per_atom": 14, "magnetic_order": "ferromagnetic"}, "run_times": {"this_property": ["Our DFT code, r²SCAN single point with Bader charges (13 atoms, 648 k-points, spin-polarised): 44 s on 16 vCPUs (AMD EPYC)."]}}